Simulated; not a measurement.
{"defect": "a vacancy of O", "passivant": "F", "place": "1.1 Å into the amorphous Al₂O₃ from interface 1, SnO(001) under amorphous Al₂O₃", "stack": "amorphous Al₂O₃ on SnO(001)", "series": ["the passivants of one O vacancy (at O179, a vacancy of O) in a stack of amorphous Al₂O₃ on SnO(001), by the passivant"], "model": "The clean cell has 221 atoms and is 10.7 × 10.7 Å in the plane. It repeats 15 Å of SnO and 13 Å of amorphous Al₂O₃, with no vacuum. The periodic stack has 15 Å of SnO(001), at its own lattice, and 13 Å of amorphous Al₂O₃, with two abrupt interfaces and no hydrogen. The glass was melted and quenched between the crystal's faces, with springs to keep the crystal whole, on the learned potential NEP89, and then annealed on the learned potential PET-MAD, while a restraint kept the layers from polarising along the normal. This one was chosen from 8 that r²SCAN+rVV10 relaxed, by their energies, gaps, built-in fields and odd coordinations. r²SCAN+rVV10 aged it by keeping whichever of 350 local disturbances lowered it, and relaxed its atoms and its period. Every Sn keeps its four O neighbours, and the outer ones' lone pairs face the glass. Three of those bond to Al, at 2.65 to 2.96 Å, and no other bond crosses. The disorder of so small a cell leaves a built-in field of about 0.2 V/nm in the SnO, in r²SCAN+rVV10. It is one model of many possible local structures.", "method": "Plane-wave PAW DFT in our DFT code, with waves that fade out about a cutoff of 510 eV and end at 561, the one k-point (¼, ¼, ¼) and 0.01 eV of Gaussian smearing. The meta-GGA r²SCAN and the screened hybrid HSE06 each relaxed all the atoms, at a fixed lattice. In this stack r²SCAN has rVV10 and HSE06 has D3(BJ), and the others have no dispersion. The learned potential PET-MAD, which knows no charge, relaxed 48 starts of the bare defect and 48 with the passivant, and proposed their forms. Rough neutral single points, and then the relaxed states' orbitals, suggested which charges could be stable with the Fermi level between about -1.6 and 2.4 eV on HSE06's scale below. No charge past ±4 was tried, nor past ±2 in a cell that differs from the clean one only by an O atom or an added H. r²SCAN relaxed the likeliest forms, and any that were built by rule, with the charge +2, +1 or 0 when bare and +1, 0 or −1 with the passivant. In each charge that the bare defect or the passivated one held, it also relaxed any new form among the lowest two that another learned potential found from those forms and 32 or more distortions. For the bare and the passivated defect that search had two rounds, whose starts and forms are counted together, repeats included. The second had more and other distortions, and handed up to twice as many forms to r²SCAN. In the end each charge's Gaussian was moved across the layers from the defect's centre, by its fitted dipole over that charge and by 4 Å at most. The dipole was fitted again there, and that correction is the one used unless it gave a lower energy. The forms were then ranked again. HSE06 relaxed the lowest of them, and further starts. Each charge's lowest state was then solved again with a free spin and a search for lower electronic states. A charge counts only if it stays at the defect, and its periodic images are removed by this study's own solution of Komsa and Pasquarello's model for layered dielectrics. The single points are only of the charges that HSE06 holds. So small a cell can't show a shallow level. A layer's band edges are calculated apart, in the same functional on a k-mesh, and lined up by the potential at its inner atoms. They are the bulk material's, and lack a thin layer's confinement, though a monolayer's are those of the lone sheet. A crystal's have r²SCAN's shift from spin–orbit coupling, which nothing else has, and a glass's lie in the tails of its bands. No energy has vibrations or temperature.", "known_errors": "Against 10 measured activation energies of H₂'s reaction with dangling bonds and of the H's loss, with zero-point terms, HSE06 was 0.35 eV off on average (16% of their size). That missed our marks, but beat predicting no change between like cases. The others' mean misses were: HISS 0.36 eV (17%), r²SCAN 0.39 eV (18%). At the Si and Ge of a channel, its barriers counted from H₂ in the gas were on average 0.33 eV too low (21%), and its energies to free an H atom 0.48 eV too high (18%). Some of the measured barriers count from H₂ dissolved in the oxide, which could move that first error by 0.1 eV (6%) either way. Those are all in Si, SiGe, SiC or SiO₂, and no other material's, passivant's or step's energy was checked. r²SCAN's anharmonic X–H stretches were on average 2.6% from 12 measured ones, some of them on free surfaces. That failed our check, as it did no better between like cases than predicting no change. Against 10 measured levels of dangling bonds at Si and SiC under SiO₂, HSE06 was 0.58 eV off on average (28% of the gap). That failed our check, as it did no better between like cases than predicting no change. On Si its +1/0 levels were on average 0.31 eV too low (28%), and its 0/−1 levels 0.13 eV too high (12%). On SiC those of a C adatom over a second-layer C, which may not be the measured centre, were 2.01 eV too high (62%). Against 46 measured levels of main-group defects in bulk crystals, placed in the middle of such stacks' channels, HSE06 gave a value for 43, and was 0.13 eV off on average (7% of the gap). That missed our marks, but beat predicting no change between like cases. Against 24 measured levels of transition metals placed likewise, HSE06 was 0.18 eV off on average (13% of the gap). That passed our check. Against 9 measured levels in insulators, which are less surely assigned, HSE06 gave a value for 7, and was 0.54 eV off on average (8% of the insulator's calculated gap), mostly too low. That missed our marks, but beat predicting no change between like cases. Against 36 measured valence offsets at insulators, HSE06 was 0.73 eV off on average (36% of their size), mostly too low. That missed our marks, but beat predicting no change between like cases. HSE06's isotropic hyperfine couplings were a median of 22% from 9 measured ones. That missed our marks, but beat predicting no change between like cases. A 4×4 k-mesh moved r²SCAN's formation energies of seven defects by up to 0.03 eV (about 1%) in a stack on Si that is 12 Å wide, and a Si vacancy's by 0.18 eV (about 5%) in one of 11 Å. The search for forms had one round unless the method says two, and it can miss a lower one, above all in a glass. After one round, a harder search put some charge over 0.1 eV lower in r²SCAN in 18 of 70 random defects, by 0.55 eV on average (19% of those formation energies) and up to 1.3. After two, a third round did so in 8 of 50 others, by 0.47 eV on average (23% of those formation energies) and up to 1.0. A state with fewer than two unpaired electrons had our DFT code's light search for lower electronic states, and its standard one lowered none of 180 such states. In 139 defects, VASP's r²SCAN levels on the same structures differed by 0.02 eV on average (0.8% of the first layer's HSE06 gap). In 73 cases drawn at random, a wider search from another seed found a passivated form over 0.1 eV lower in r²SCAN for 21, by up to 3.44 eV (74% of its binding energy). In 69 cases, VASP's r²SCAN binding energy on the same structures differed by 0.03 eV on average (0.5%).", "notes": ["The lone interstitial: In HSE06's charge −1 it brings the new bond Al126–F222.", "At a level outside the gap of SnO, one of the two charges would in time give its carrier to those bands. It stays at the defect here, since this thin cell's gap is wider or its own atoms hold it.", "Bare: No vacancy was annealed. An ionic glass can close up around an ionised one, so charge +2 may reach lower forms, which would raise its levels. In two bulk cells of amorphous IGZO, anneals gained 0.5 to 0.9 eV, though much of that may have been the glass's own ageing.", "Bare: The defect may have further levels in its own layer's wider gap, since a charge whose orbital lies in the bands of SnO can't be kept on it here.", "With the passivant: In HSE06 these atoms have left their sites in the clean stack, by up to 3.5 Å: in charge 0, F222; in charge −1, O87. The energies and levels of such a charge include that rearrangement.", "With the passivant: In charge +1 the atoms ended in different forms in HSE06 and r²SCAN, so part of their difference is one of structure.", "With the passivant: The defect may have further levels in its own layer's wider gap, since a charge whose orbital lies in the bands of SnO can't be kept on it here."], "conventions": "Edges, levels and orbitals count from each functional's own valence edge of SnO, where that layer comes nearest to the bare defect, though a lone interstitial inside that layer counts from the edge at its own place. A built-in field makes that edge vary with depth, which moves any energy that changes the charge. A binding energy is what it takes to remove the passivant, and a reaction energy is negative where passivation gives energy off. An energy at an edge or at mid-gap has the Fermi level there in SnO, and each defect in its lowest held charge. Atoms keep their numbers in the clean stack, added ones follow those, and z runs across the layers. Each near atom is at its periodic image nearest the defect, so a bond may cross the cell's edge. An IAO charge is an atom's charge in our DFT code's intrinsic atomic orbitals.", "band_edges_eV": {"HSE06": {"SnO": {"valence": 0.0, "conduction": 0.24}, "amorphous Al₂O₃": {"valence": -2.99, "conduction": 2.45}}, "HISS": {"SnO": {"valence": 0.0, "conduction": 0.4}, "amorphous Al₂O₃": {"valence": -3.59, "conduction": 2.92}}, "TASK": {"SnO": {"valence": 0.0, "conduction": 0.43}, "amorphous Al₂O₃": {"valence": -2.57, "conduction": 3.54}}, "r²SCAN": {"SnO": {"valence": 0.0, "conduction": -0.01}, "amorphous Al₂O₃": {"valence": -2.33, "conduction": 1.97}}, "G₀W₀ from HSE06, in the bulk crystal, on HSE06's scale, with no like correction to the defect's levels": {"known_error": "G₀W₀'s edges aren't shown to be better than the hybrids'. It has no vertex terms or vibrations, its gap of Si is 1.41 eV, or 26% over the 1.12 measured at room temperature, and a start from r²SCAN made seven crystals' gaps 6 to 15% narrower.", "SnO": {"valence": -0.73, "conduction": 0.07}}}, "binding_energy_eV": {"against a free F atom": {"with both in charge +1": {"HSE06": 7.36, "HISS": 7.47, "r²SCAN": 7.55}, "with both in charge 0": {"HSE06": 4.98, "HISS": 4.95, "r²SCAN": 5.34}, "at the valence edge": {"HSE06": 6.56, "HISS": 6.77, "r²SCAN": 6.78}, "at mid-gap": {"HSE06": 6.44, "HISS": 6.57, "r²SCAN": 6.78}, "at the conduction edge": {"HSE06": 6.32, "HISS": 6.37, "r²SCAN": 6.78}}, "against interstitial F, as found at one place 5.2 Å into the amorphous Al₂O₃": {"at the valence edge, where HSE06 gives that the charge −1": {"HSE06": 3.13, "r²SCAN": 2.88}, "at mid-gap, where HSE06 gives that the charge −1": {"HSE06": 2.88, "r²SCAN": 2.88}, "at the conduction edge, where HSE06 gives that the charge −1": {"HSE06": 2.64, "r²SCAN": 2.88}}}, "reaction_energy_at_mid-gap_eV": {"exchanging atoms with F₂ molecules": {"HSE06": -5.66, "HISS": -5.92, "r²SCAN": -5.92}, "from HF, giving off 1/2 H₂": {"HSE06": -2.76, "HISS": -2.88, "r²SCAN": -3.11}}, "effect on the gap of SnO": {"bare, it is neutral across the gap; with the passivant, it has the charge +1 across the gap, as a fixed charge or an ionised donor": ["HSE06", "HISS"], "bare, it is neutral across the gap; with the passivant, it has a deep level in the gap": ["TASK"]}, "lowest_held_charges_as_the_Fermi_level_rises_through_that_gap": {"bare": {"HSE06": ["0"], "HISS": ["0"], "TASK": ["0"], "r²SCAN": ["0"]}, "passivated": {"HSE06": ["+1"], "HISS": ["+1"], "TASK": ["+1", "−1"], "r²SCAN": ["+1"]}}, "charge_transition_levels_eV": {"bare": {"+1/0": {"HSE06": -0.79, "r²SCAN": -0.77}}, "passivated": {"+1/0, which are never the lowest together in HSE06": {"r²SCAN": 1.44}, "+1/−1": {"HSE06": 0.5, "HISS": 0.58, "TASK": 0.18, "r²SCAN": 0.32}, "0/−1, which are never the lowest together in HSE06": {"r²SCAN": -0.8}}}, "agreement_of_the_functionals": {"spread_of_the_binding_energy_at_mid-gap": "0.34 eV, or 5% of HSE06's binding energy", "all_give_the_reaction_with_the_elements_one_sign": true}, "bare_at_mid-gap_in_HSE06": [{"charge": "0", "net_spin_moment_mu_B": 0, "atoms": [{"atom": "Al136", "bonds_angstrom": {"O199": 1.771, "O178": 1.835, "O215": 1.894, "Al131": 2.576}, "bond_angles_degrees": [84.8, 97.4, 97.6, 98.2, 123.9, 144.8], "iao_charge": 0.89, "iao_charge_in_the_clean_stack": 1.35}, {"atom": "Al131", "bonds_angstrom": {"O209": 1.818, "O189": 1.885, "O216": 1.902, "Al136": 2.576}, "bond_angles_degrees": [84.9, 84.9, 102.7, 104.3, 124.1, 131.5], "iao_charge": 0.94, "iao_charge_in_the_clean_stack": 1.35}, {"atom": "Al99", "bonds_angstrom": {"O184": 1.73, "O189": 1.779, "O203": 1.78, "O209": 1.814}, "bond_angles_degrees": [88.2, 89.4, 106.3, 112.2, 128.1, 132.3], "iao_charge": 1.38, "iao_charge_in_the_clean_stack": 1.35}, {"atom": "O151", "bonds_angstrom": {"Al103": 1.722, "Al142": 1.803, "Al110": 1.817}, "bond_angles_degrees": [93.1, 121.4, 132.2], "iao_charge": -0.92, "iao_charge_in_the_clean_stack": -0.9}, {"atom": "Al110", "bonds_angstrom": {"O186": 1.777, "O192": 1.785, "O198": 1.804, "O151": 1.817}, "bond_angles_degrees": [86.5, 91.6, 110.7, 114.2, 120.3, 128.5], "iao_charge": 1.39, "iao_charge_in_the_clean_stack": 1.35}, {"atom": "O152", "bonds_angstrom": {"Al145": 1.765, "Al120": 1.83, "Al122": 1.84}, "bond_angles_degrees": [97.7, 98.0, 149.7], "iao_charge": -0.92, "iao_charge_in_the_clean_stack": -0.87}, {"atom": "O213", "bonds_angstrom": {"Al108": 1.653, "Al104": 1.691}, "bond_angles_degrees": [157.3], "iao_charge": -0.96, "iao_charge_in_the_clean_stack": -0.92}, {"atom": "Al119", "bonds_angstrom": {"O200": 1.723, "O188": 1.788, "O177": 1.804, "O181": 1.812}, "bond_angles_degrees": [89.4, 100.7, 106.3, 111.0, 115.4, 126.9], "iao_charge": 1.35, "iao_charge_in_the_clean_stack": 1.34}], "distances_across_the_defect_angstrom": {"Al136–Al131": 2.58}, "new_bonds_angstrom": {"Al131–Al136": 2.58}, "broken_bonds_angstrom": {"Al99–O151": 3.38, "Al110–O152": 2.88, "Al110–O213": 3.29, "Al119–O160": 2.59}, "largest_move_of_a_host_atom_angstrom": {"within 5 Å": 0.48, "beyond": 0.97}, "localised_orbitals": [{"eV": -1.54, "spin": "both", "filling": 1.0, "share_on_the_near_atoms": 0.64, "largest_shares": {"Al136": 0.2, "Al131": 0.2, "Sn48": 0.06, "O160": 0.04}}], "included_correction_for_periodic_images_eV": 0.0}], "passivated_in_HSE06": [{"charge": "+1", "net_spin_moment_mu_B": 0, "atoms": [{"atom": "F222", "bonds_angstrom": {"Al136": 1.757, "Al131": 1.81}, "bond_angles_degrees": [115.8], "iao_charge": -0.49}, {"atom": "Al99", "bonds_angstrom": {"O184": 1.766, "O189": 1.791, "O203": 1.794, "O151": 1.809}, "bond_angles_degrees": [85.4, 103.6, 111.1, 116.7, 118.5, 121.6], "iao_charge": 1.37, "iao_charge_in_the_clean_stack": 1.35}, {"atom": "O209", "bonds_angstrom": {"Al131": 1.657, "Al130": 1.731}, "bond_angles_degrees": [139.0], "iao_charge": -0.95, "iao_charge_in_the_clean_stack": -0.93}, {"atom": "Al119", "bonds_angstrom": {"O200": 1.714, "O181": 1.782, "O188": 1.792, "O177": 1.793}, "bond_angles_degrees": [91.1, 105.4, 106.3, 109.1, 112.4, 129.3], "iao_charge": 1.36, "iao_charge_in_the_clean_stack": 1.34}, {"atom": "O160", "bonds_angstrom": {"Al121": 1.809, "Al112": 1.834, "Al136": 1.842}, "bond_angles_degrees": [98.4, 110.0, 137.5], "iao_charge": -0.89, "iao_charge_in_the_clean_stack": -0.91}, {"atom": "Al136", "bonds_angstrom": {"O199": 1.723, "F222": 1.757, "O178": 1.762, "O160": 1.842}, "bond_angles_degrees": [84.7, 95.0, 100.0, 116.1, 127.5, 133.1], "iao_charge": 1.44, "iao_charge_in_the_clean_stack": 1.35}, {"atom": "O215", "bonds_angstrom": {"Al114": 1.696, "Al124": 1.755}, "bond_angles_degrees": [135.3], "iao_charge": -0.94, "iao_charge_in_the_clean_stack": -0.9}], "new_bonds_angstrom": {"Al131–F222": 1.81, "Al136–O160": 1.84, "Al136–F222": 1.76}, "broken_bonds_angstrom": {"Al99–O209": 2.96, "Al119–O160": 2.86, "Al136–O215": 2.73}, "largest_move_of_a_host_atom_angstrom": {"within 5 Å": 0.81, "beyond": 0.3}, "included_correction_for_periodic_images_eV": 0.13, "near_atoms_angstrom": {"F222": [-0.94, -1.09, 0.73], "Al131": [-0.25, 0.15, 1.85], "O209": [-0.69, 1.71, 1.51], "O216": [1.43, -0.44, 2.22], "Sn48": [-2.39, 0.04, -2.19], "Al136": [-1.63, -2.51, 1.49], "O189": [-1.33, -0.32, 3.19], "Sn46": [0.43, -2.67, -2.19], "Sn44": [0.33, 2.73, -2.17], "Sn45": [2.96, 0.03, -2.15], "O90": [-0.99, -1.32, -3.27], "O87": [-1.09, 1.38, -3.31], "O160": [-0.16, -2.87, 2.53], "Al121": [1.3, -1.98, 3.13], "O83": [1.6, 1.37, -3.32], "Al130": [-1.91, 2.85, 1.95], "O67": [1.7, -1.3, -3.37], "Al145": [3.17, 0.33, 2.43], "O199": [-2.47, -3.6, 0.44], "O215": [-4.16, -1.67, 0.89], "Al99": [-1.31, 1.07, 4.33], "O178": [-2.54, -2.76, 2.97], "O203": [-1.92, 2.69, 3.84], "O188": [2.41, -3.32, 2.97], "O184": [0.33, 1.39, 4.9], "O200": [1.67, 4.78, 1.93], "Al114": [-5.09, -0.65, 1.88], "Al124": [-4.38, -3.27, 0.19], "Al112": [-1.02, -3.69, 3.93], "O151": [-2.35, 0.03, 5.38], "Al119": [1.68, -4.92, 3.31], "O177": [0.38, -4.64, 4.52], "O181": [2.98, 4.84, 4.06]}}, {"charge": "0", "net_spin_moment_mu_B": 1, "atoms": [{"atom": "F222", "bonds_angstrom": {"Al131": 1.69}}, {"atom": "Al136", "bonds_angstrom": {"O199": 1.757, "O178": 1.8, "O215": 1.862}, "bond_angles_degrees": [85.6, 99.7, 100.0], "iao_charge": 0.98, "iao_charge_in_the_clean_stack": 1.35}], "new_bonds_angstrom": {"Al131–F222": 1.69}, "largest_move_of_a_host_atom_angstrom": {"within 5 Å": 0.26, "beyond": 0.12}, "hirshfeld_spins": {"Al136": 0.52, "Al131": 0.11}, "hyperfine_couplings_MHz": [{"atom": "Al136", "isotope": "Al-27", "isotropic": 1180.6, "principal_values": [1138.4, 1138.4, 1265.0]}, {"atom": "Sn48", "isotope": "Sn-119", "isotropic": -1101.1, "principal_values": [-1118.7, -1101.7, -1083.0]}, {"atom": "F222", "isotope": "F-19", "isotropic": 199.5, "principal_values": [140.6, 141.1, 316.8]}, {"atom": "O189", "isotope": "O-17", "isotropic": -64.0, "principal_values": [-85.3, -53.4, -53.2]}], "included_correction_for_periodic_images_eV": 0.0}, {"charge": "−1", "net_spin_moment_mu_B": 0, "atoms": [{"atom": "F222", "bonds_angstrom": {"Al131": 1.811, "Al136": 1.812}, "bond_angles_degrees": [127.6], "iao_charge": -0.5}, {"atom": "Sn38", "bonds_angstrom": {"O86": 2.138, "O70": 2.242}, "bond_angles_degrees": [74.6], "iao_charge": 0.47, "iao_charge_in_the_clean_stack": 0.83}, {"atom": "O87", "bonds_angstrom": {"Al131": 1.695, "Sn44": 2.055}, "bond_angles_degrees": [133.9], "iao_charge": -0.95, "iao_charge_in_the_clean_stack": -0.84}, {"atom": "Sn39", "bonds_angstrom": {"O90": 2.131, "O83": 2.177, "O67": 2.184}, "bond_angles_degrees": [75.8, 77.7, 109.5], "iao_charge": 0.73, "iao_charge_in_the_clean_stack": 0.83}, {"atom": "Sn44", "bonds_angstrom": {"O87": 2.055, "O83": 2.156}, "bond_angles_degrees": [83.5], "iao_charge_in_the_clean_stack": 0.9}, {"atom": "O86", "bonds_angstrom": {"Sn47": 2.069, "Sn37": 2.083, "Sn38": 2.138}, "bond_angles_degrees": [108.2, 112.0, 137.6], "iao_charge": -0.87, "iao_charge_in_the_clean_stack": -0.85}, {"atom": "O89", "bonds_angstrom": {"Sn43": 2.096, "Sn34": 2.131, "Sn37": 2.133}, "bond_angles_degrees": [109.9, 113.1, 118.3], "iao_charge": -0.86, "iao_charge_in_the_clean_stack": -0.84}, {"atom": "Sn48", "bonds_angstrom": {"O92": 2.191, "O90": 2.197, "O82": 2.281}, "bond_angles_degrees": [73.4, 73.6, 118.7], "iao_charge": 0.69, "iao_charge_in_the_clean_stack": 0.93}], "new_bonds_angstrom": {"O87–Al131": 1.7, "Al131–F222": 1.81, "Al136–O160": 2.0, "Al136–O189": 1.89, "Al136–F222": 1.81}, "broken_bonds_angstrom": {"Sn38–O87": 5.18, "Sn39–O87": 4.02, "Sn44–O86": 3.08, "Sn44–O89": 3.07, "Sn48–O87": 3.58, "Al119–O160": 2.9, "Al131–O189": 2.89}, "largest_move_of_a_host_atom_angstrom": {"within 5 Å": 3.53, "beyond": 0.56}, "included_correction_for_periodic_images_eV": 0.02}], "higher_forms_with_the_passivant": {"charge +1": {"r²SCAN": [{"eV_higher": 0.03, "net_spin_moment_mu_B": 0, "new_bonds_angstrom": {"Al131–F222": 1.8, "Al136–O160": 2.04, "Al136–F222": 1.78}, "broken_bonds_angstrom": {"Al99–O209": 2.93, "Al119–O160": 2.97}}]}, "charge −1": {"r²SCAN": [{"eV_higher": 1.25, "net_spin_moment_mu_B": 0, "new_bonds_angstrom": {"Al131–F222": 1.76}}, {"eV_higher": 2.07, "net_spin_moment_mu_B": 0, "new_bonds_angstrom": {"Al114–F222": 1.86, "Al131–Al136": 2.54, "Al131–F222": 1.87, "Al134–O196": 2.06}, "broken_bonds_angstrom": {"Al110–O213": 2.72, "Al131–O216": 3.36}}]}}, "run_times": ["r²SCAN relaxation in our DFT code (221 atoms): 80 s on 16 vCPUs (AMD EPYC).", "search of the defect's forms with the learned potential PET-MAD, 6 runs (220 to 222 atoms): 224 to 340 s each on 16 vCPUs (Intel Xeon).", "r²SCAN single point with a search for lower states in our DFT code (221 atoms): 106 s on 16 vCPUs (AMD EPYC).", "r²SCAN rough single points on the proposed forms in our DFT code, 11 runs (220 to 222 atoms): 127 to 508 s each on 16 vCPUs (Intel Xeon, Intel Xeon 6975P-C).", "r²SCAN relaxation in our DFT code, 54 runs (220 to 222 atoms): 11 to 28 s each on one H100.", "relaxations with a learned potential, and not DFT, 12 runs (220 to 222 atoms): 6 to 16 s each on one shared H100.", "r²SCAN single point with a search for lower states in our DFT code, 8 runs (220 to 222 atoms): 12 to 16 s each on one H100.", "HSE06 relaxation in our DFT code (221 atoms): 338 s on 16 vCPUs (AMD EPYC).", "HSE06 single point with a search for lower states in our DFT code (221 atoms): 36 s on one H200.", "HSE06 relaxation in our DFT code, 9 runs (220 to 222 atoms): 16 to 37 s each on one H100.", "HSE06 single point with a search for lower states in our DFT code, 6 runs (220 to 222 atoms): 34 to 49 s each on one H100.", "HISS single point with a search for lower states in our DFT code, 5 runs (220 to 221 atoms): 49 to 60 s each on one H100.", "HISS single point with a search for lower states in our DFT code (221 atoms): 60 s on one H200.", "TASK single point with a search for lower states in our DFT code, 5 runs (220 to 221 atoms): 11 to 15 s each on one H100.", "TASK single point with a search for lower states in our DFT code (221 atoms): 124 s on 16 vCPUs (AMD EPYC).", "single point with HSE06+D3(BJ) in our DFT code (4 atoms): 22 s on 16 vCPUs (Intel Xeon)."]}